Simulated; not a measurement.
{"formula": "TaVAl2", "space_group": "I4/mmm", "property": "relaxed structure and formation energy", "method": {"name": "r²SCAN", "program": "dft", "known_error": "On alloys and other crystals with few anions or none in our tests, it missed measured formation enthalpies by 0.05 eV per atom and volumes by 1.5% on average. Its competing phases and elements may have used any of our builds. Put on one zero, their energies agreed within 0.13 meV per atom in nine of ten, but about one magnetic run in fifty ended in another state."}, "notes": ["A learned potential took the relaxation's first steps, and DFT finished it. No distortion of lower symmetry was looked for, except any that an order of spins or orbitals brings, so the crystal may be unstable against one.", "The values with spin–orbit coupling rest on a further run, with no atom moved. All the others leave it out.", "In our tests the cohesive energies of 22 transition metals missed by 0.4 eV per atom on average, and a compound carries its elements' errors in proportion.", "The states at the Fermi level are averaged over about 0.1 eV.", "The formation energy is relative to bcc Ta, bcc V and fcc Al.", "Our list of phases has no other structure of this formula, so none was compared."], "caution": "Some of these results are doubtful; see the notes after them.", "structure": {"cell": {"a": 3.859, "c": 8.242}, "sites": [["Ta", "2a", 0, 0, 0], ["V", "2b", 0, 0, 0.5], ["Al", "4d", 0, 0.5, 0.25]], "relaxed_in": "r²SCAN", "before_relaxation": {"source": "a calculated one from the Alexandria database", "space_group": "I4/mmm", "cell": {"a": 3.882, "c": 8.269}, "sites": [["Ta", "2a", 0, 0, 0], ["V", "2b", 0, 0, 0.5], ["Al", "4d", 0, 0.5, 0.25]]}}, "values": {"formation_energy_eV_per_atom": -0.271, "energy_above_hull_meV_per_atom": 74, "cohesive_energy_eV_per_atom": 5.22, "band_gap_eV": 0.0, "states_at_fermi_level_per_eV_per_atom": 0.46, "unenhanced_sommerfeld_coefficient_mJ_per_K2_per_mol_of_atoms": 1.09, "density_g_per_cm3": 7.74, "volume_Å3_per_atom": 15.34, "magnetic_order": "none", "formation_energy_with_spin_orbit_eV_per_atom": -0.272, "band_gap_with_spin_orbit_eV": 0.0, "states_at_fermi_level_with_spin_orbit_per_eV_per_atom": 0.45, "dimensions_of_bonding": 3, "is_polar": false, "nearest_neighbours_Å": {"Al–Al": 2.73, "Ta–V": 2.73}, "neighbours": {"Ta": "4 V at 2.73 Å and 8 Al at 2.82 Å [cuboctahedron]", "V": "4 Ta at 2.73 Å and 8 Al at 2.82 Å [cuboctahedron]", "Al": "4 Al at 2.73 Å, 4 Ta at 2.82 Å and 4 V at 2.82 Å [cuboctahedron]"}, "shortest_distances_of_other_pairs_Å": {"Ta–Ta": 3.86, "V–V": 3.86}, "lowest_mixture_of_other_formulas": [{"formula": "TaAl3", "space_group": "I4/mmm", "share_of_atoms": 0.5, "formation_energy_eV_per_atom": -0.369, "structure_is_from": "the Materials Project"}, {"formula": "TaV2Al", "space_group": "Fm-3m", "share_of_atoms": 0.5, "formation_energy_eV_per_atom": -0.322, "structure_is_by_analogy": true}], "energy_above_that_mixture_meV_per_atom": 74}, "notes_on_the_results": {"notes": ["The hull is built from a list of measured and predicted phases of these elements, in the same method. Most of those were relaxed by a learned potential and then loosely by DFT, which in a few left the potential's cell as it was. Where a further search of such a phase's structure and magnetic order ended lower and lowers the hull, that result counts.", "In a separate calculation of its elastic constants at 0 K, a strain lowered the structure's energy, so it came out mechanically unstable. These values are for it undistorted.", "No lower state came from starting with parallel or opposed spins."]}, "run_times": {"relaxation_and_ground_state": ["The learned potential PET-OMat, first guess at the structure, which DFT may not use (4 atoms): 8 s on 4 vCPUs (AMD EPYC).", "r²SCAN single point, 8 runs: from 5 s (4 atoms, 147 k-points, spin-polarised) to 24 s (8 atoms, 300 k-points, spin-polarised, light settings) on 4 vCPUs, summing to 1.8 min.", "r²SCAN relaxation (4 atoms, 600 k-points, 4 steps): 9 s on 4 vCPUs (AMD EPYC).", "r²SCAN relaxation (4 atoms, 3,456 k-points, 4 steps): 9 s on 16 vCPUs (AMD EPYC).", "r²SCAN single point with band energies (4 atoms, 800 k-points, bands at 301 k-points): 12 s on 4 vCPUs (Intel Xeon).", "r²SCAN single point with density of states (4 atoms, 3,087 k-points): 17 s on 4 vCPUs (AMD EPYC).", "r²SCAN+SOC single point with density of states (4 atoms, 3,087 k-points): 15 s on 16 vCPUs (AMD EPYC).", "Together these used 17 vCPU-minutes."]}}